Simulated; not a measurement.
{"formula": "Nb3W2Mo", "space_group": "Cmmm", "property": "optical response and colour of a metal", "method": {"name": "r²SCAN", "program": "dft", "known_error": "In our tests on 21 metals, its reflectance near 633 nm missed the measured one by 4 percentage points in the median, but by 19 to 28 in copper, TiN and AuAl₂, and in an earlier test by 38 in VN."}, "notes": ["The spectrum is that of independent particles, without local fields or spin–orbit coupling. The free electrons' damping isn't calculated, but taken as 0.1 eV. The transitions between bands are smeared by 0.1 eV, and their lifetimes, which would smooth peaks and dips, are left out.", "A reflectance is a flat surface's at normal incidence, and the colour is that of its mirror reflection in daylight. They and ε are means over polarisations. The film is free-standing and has that mean ε, and the sunlight is AM1.5G. The sphere is far smaller than the wavelength, and a value for a range is a mean over photon energy.", "The lowest plasmon is taken as the first energy at which ε₁ rises through zero with an ε₂ under 2, or under 5 if that zero is sharp. The strongest peak of energy loss can lie far higher. Over 8 eV ε₁ often grazes zero, so the plasmon can be many eV wide, and another zero could have counted. Its energy hasn't been tested against measurement."], "values": {"unscreened_plasma_energy_of_free_electrons_eV": 7.71, "least_unscreened_plasma_energy_over_polarisations_eV": 7.51, "polarisation_of_plasmon_and_onset": "none, as they are those of the mean ε", "lowest_plasmon_eV": 12.11, "interband_onset_eV": null, "reflectance_percent": {"450 nm": 55, "550 nm": 53, "633 nm": 58, "650 nm": 59}, "permittivity_at_633_nm": {"ε1": -4.3, "ε2": 19}, "interband_ε2": {"0.5 eV": 50, "0.75 eV": 30, "1 eV": 26, "1.25 eV": 25, "1.5 eV": 27, "2 eV": 18, "3 eV": 21, "5 eV": 22}, "plasmonic_quality_−ε1/ε2_at_633_nm": 0.23, "colour_CIELAB": {"L*": 78, "a*": 2, "b*": -1, "C*": 2}, "sunlight_absorbed_by_an_opaque_piece_percent": 33, "daylight_through_a_10_nm_film_percent": 21, "width_of_hyperbolic_range_eV": 0.0, "absorption_of_a_small_sphere_in_water_um2_per_um3": {"400 to 700 nm": 12, "700 to 1350 nm": 3.9}, "mean_interband_ε2_from_800_to_2500_nm": 29}, "structure": {"cell": {"a": 4.558, "b": 13.673, "c": 6.453}, "sites": [["Nb", "4k", 0, 0, 0.2503], ["Nb", "8n", 0, 0.333, 0.2509], ["W", "2b", 0.5, 0, 0], ["W", "2c", 0.5, 0, 0.5], ["W", "4i", 0, 0.1668, 0], ["Mo", "4j", 0, 0.1661, 0.5]], "relaxed_in": "r²SCAN", "starting_structure": "a calculated one from the Alexandria database"}, "ground_state": {"method": "r²SCAN", "program": "dft", "energy_above_hull_meV_per_atom": 17, "magnetic_order": "none"}, "notes_on_the_results": {"notes": ["The free electrons' plasma energy is 7.71 eV (7.7 along a, 7.5 along b and 7.9 along c). The mean ε₁ first rises through zero at 2.15 eV, but with an ε₂ of 19 that is too damped to count as a plasmon. The lowest zero that is sharp, or has little loss, is the plasmon at 12.11 eV.", "Up to 8 eV, the mean ε₂ of the transitions between bands has local peaks of 22 at 2.5 eV and 23 at 4.8 eV. It is already over 1 at 0.3 eV, the lowest energy that is looked at, so no onset is given. A clear window, in which it stays under 1 just above the plasmon, is looked for only where the plasmon lies under 5 eV.", "The absorption of a small sphere of it in water has no strong, clear peak between 0.5 and 5 eV, but rises to 24 μm² per μm³ by 5 eV. The sphere's plasmon needs ε₁ near −3.5 and a small ε₂.", "From 4.61 eV to 4.69 eV, ε₁ is negative for one polarisation and positive for another. But to count as hyperbolic it has to be larger in size than ε₂ in both, and no such range is 0.05 eV wide. Within that stretch it comes nearest at 4.66 eV, where ε is 0.59 + 22i along a, 0.63 + 22i along b and −0.61 + 23i along c."]}, "run_times": {"this_property": ["r²SCAN single point with independent-particle optics (12 atoms, 320 k-points, 80-point k-mesh for the optics, 204 bands, k·p interpolation between the k-points): 4.0 min on 4 vCPUs (AMD EPYC)."]}}